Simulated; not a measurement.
{"formula": "Y2Co3NiP4", "space_group": "P-4m2", "property": "magnetic moments under pressure", "method": {"name": "r²SCAN, from cells of slightly less and more volume with the shape and atoms relaxed, at 0 K", "program": "dft", "known_error": "In our tests of r²SCAN on three strongly magnetic metals, the net moment's fall with pressure was within 12% of the measured one in two of them, but three times too small in YFe₂, and in 29 crystals whose d ln m/d ln V was 1 or more, another meta-GGA found no magnetic order in half, and typically differed by a factor of two in the rest."}, "notes": ["The remaining notes are on the crystal's structure and ground state.", "r²SCAN puts the magnetic metals Cr, Fe and Co too low in energy beside many of their compounds, so one that has been made can seem unstable, most of all where that element is among its competing phases.", "r²SCAN can give a metal moments that are too large, or that the real one lacks, and can choose the wrong order."], "structure": {"cell": {"a": 3.913, "c": 9.052}, "sites": [["Y", "2g", 0, 0.5, 0.2559], ["Co", "1a", 0, 0, 0], ["Co", "2g", 0, 0.5, 0.6116], ["Ni", "1b", 0.5, 0.5, 0], ["P", "1c", 0.5, 0.5, 0.5], ["P", "1d", 0, 0, 0.5], ["P", "2g", 0, 0.5, 0.8612]], "relaxed_in": "r²SCAN", "starting_structure": "a calculated one from the Alexandria database"}, "values": {"log_moment_slope_with_log_volume": 1.5, "hydrostatic_bulk_modulus_GPa": 162}, "ground_state": {"method": "r²SCAN", "program": "dft", "energy_above_hull_meV_per_atom": 22, "magnetic_order": "antiferromagnetic"}, "notes_on_the_results": {"notes": ["With 2% less and more volume (steps of 0.02 in ln V), and the shape and atoms relaxed, in the same magnetic order, the pressure changes by +3.39 and −3.10 GPa, which is a bulk modulus of 162 GPa. Each 1% of volume changes a by 0.36% and c by 0.29%.", "The integral of the spin density's size, which is 0.19 μB per atom, changes by −2.96% when squeezed and by +3.03% when stretched, so d ln m/d ln V is 1.50."]}, "run_times": {"this_property": ["r²SCAN relaxation in a fixed cell, 5 runs (20 atoms, 324 k-points, spin-polarised): from 34 s (2 steps) to 90 s (3 steps) on 16 vCPUs, summing to 4.3 min."]}}